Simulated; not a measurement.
{"formula": "Li3VO4·8H2O", "space_group": "P1", "property": "surface energy and band edges", "of": {"face": "(0 0 1)", "terminations": ["O, with Li at 0.13 Å beneath it as cut", "H, with H at 0.22 Å and O at 0.58 Å beneath it as cut"]}, "method": {"name": "r²SCAN+rVV10 on a slab", "program": "dft"}, "notes": ["The slab's two sides differ, so its energy and stress are their means, and any pair of numbers is in the order of the terminations.", "The slab is bare and stoichiometric. A learned potential (PET-OMat) chose its cut.", "The remaining notes are on the crystal's structure and ground state.", "In a chromate or an alkali metal's vanadate, the gap in r²SCAN+rVV10 can be too wide, as four were by 15 to 23% in our tests."], "caution": "Some of these results are doubtful; see the notes after them.", "structure": {"cell": {"a": 5.859, "b": 6.448, "c": 7.229, "alpha": 88.92, "beta": 89.54, "gamma": 88.95}, "sites": [["Li", "1a", 0, 0, 0], ["Li", "1a", 0.0929, 0.6165, 0.4833], ["Li", "1a", 0.5005, 0.1096, 0.7679], ["V", "1a", 0.5861, 0.4913, 0.2692], ["O", "1a", 0.0109, 0.4978, 0.7251], ["O", "1a", 0.0135, 0.911, 0.4967], ["O", "1a", 0.0862, 0.1641, 0.2063], ["O", "1a", 0.0871, 0.7135, 0.0332], ["O", "1a", 0.166, 0.1067, 0.7874], ["O", "1a", 0.4223, 0.5956, 0.4433], ["O", "1a", 0.523, 0.6169, 0.0643], ["O", "1a", 0.523, 0.2338, 0.25], ["O", "1a", 0.5633, 0.9733, 0.5354], ["O", "1a", 0.5668, 0.4042, 0.7547], ["O", "1a", 0.6655, -0.0041, 0.9816], ["O", "1a", 0.8719, 0.5117, 0.3106], ["H", "1a", 0.0373, 0.5794, 0.8374], ["H", "1a", 0.0469, 0.9996, 0.3866], ["H", "1a", 0.1147, 0.0334, 0.6757], ["H", "1a", 0.1188, 0.2533, 0.7661], ["H", "1a", 0.2513, 0.1968, 0.2172], ["H", "1a", 0.2521, 0.6789, 0.0523], ["H", "1a", 0.4992, 0.482, 0.6482], ["H", "1a", 0.4997, 0.8379, 0.5005], ["H", "1a", 0.538, 0.486, 0.8683], ["H", "1a", 0.541, 0.0693, 0.4269], ["H", "1a", 0.6115, 0.0846, 0.086], ["H", "1a", 0.6153, 0.8529, 0.0143], ["H", "1a", 0.8461, 0.9268, 0.5139], ["H", "1a", 0.8467, 0.4645, 0.73], ["H", "1a", 1.0018, 0.2916, 0.2442], ["H", "1a", 1.0032, 0.6399, 0.1337]], "relaxed_in": "r²SCAN+rVV10", "starting_structure": "a calculated one from the Materials Project", "slab": {"atoms": 96, "thickness_A": 21.7, "surface_cell": {"a": 5.86, "b": 6.45, "gamma": 89.0}}}, "values": {"mean_surface_energy_J_per_m2": null, "ionisation_energy_eV": null, "electron_affinity_eV": null}, "ground_state": {"method": "r²SCAN+rVV10", "program": "dft", "energy_above_hull_meV_per_atom": 0, "magnetic_order": "none"}, "notes_on_the_results": {"notes": ["As cut, the slab has an electric field inside, from a polar cut or from charge that passes between its sides, and it wasn't relaxed. Another termination of this face needn't have one. Such a field tilts a slab's levels, and makes its energy depend on its thickness. So its figures are unreliable, and none is given as a value.", "The cut breaks 5.3 Li–O (1.93 to 1.95 Å) bonds per nm², besides 2.6 O–H (1.66 Å) contacts and 2.6 H···O (1.70 Å) hydrogen bonds, for the two new faces together."], "on_the_method": {"known_error": "None applies, since it gives no value."}}, "run_times": {"this_property": ["The learned potential PET-OMat, first guess at the structure, which DFT may not use (32 atoms): 19 s on 4 vCPUs (AMD EPYC).", "The learned potential PET-OMat, screening and relaxations of candidate slabs, 6 runs (at most 128 atoms): from 5.9 min (1 face) to 17 min (15 faces) on 16 vCPUs, summing to 60 min.", "r²SCAN+rVV10 single point, 28 runs: from 9 s (32 atoms, 48 k-points) to 6.2 min (192 atoms, 45 k-points, cell with vacuum) on 16 vCPUs (AMD EPYC), summing to 42 min.", "r²SCAN+rVV10 single point with band energies, 2 runs (32 atoms, bands at 1 k-point): 7 s (36 k-points) and 7 s (24 k-points) on 16 vCPUs (AMD EPYC).", "HSE06 single point with band energies (32 atoms, 24 k-points, bands at 7 k-points): 34 s on 16 vCPUs (AMD EPYC).", "Together these used 27 vCPU-hours.", "These runs were for 8 cuts of its faces together."]}}